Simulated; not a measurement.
{"formula": "YRuIn4", "space_group": "Pmma", "property": "electric field gradients and quadrupole couplings", "method": {"name": "r²SCAN", "program": "dft", "known_error": "In our tests on 74 crystals, 83 quadrupole couplings of various elements lay typically 10% from the measured ones, and within 25% four times in five, though small ones can be far off."}, "notes": ["The gradients are for atoms at rest. Vzz is the tensor's principal value of largest size. A coupling is the size of eQVzz/h, for the isotope's tabulated quadrupole moment Q (Stone, IAEA, INDC(NDS)-0833, 2021). A site's number counts its element's sites in the structure's order.", "Spin–orbit coupling is left out, which can move the gradients at and beside In. In our tests it moved some heavy elements' by next to nothing, and Bi's in Bi₂Se₃ by over half."], "caution": "Some of these results are doubtful; see the notes after them.", "values": {"sites": {"Y": {"Vzz_1e21_V_per_m2": -6.36, "asymmetry": 0.93}, "Ru": {"Vzz_1e21_V_per_m2": -0.79, "asymmetry": 0.82, "isotope": "101Ru", "quadrupole_coupling_size_MHz": 8.8, "highest_NQR_line_MHz": 2.4}, "In1": {"Vzz_1e21_V_per_m2": -26.6, "asymmetry": 0.06, "Vzz_axis": "towards a neighbouring Ru", "isotope": "115In", "quadrupole_coupling_size_MHz": 496, "highest_NQR_line_MHz": 82.6}, "In2": {"Vzz_1e21_V_per_m2": 9.4, "asymmetry": 0.41, "Vzz_axis": "along a", "isotope": "115In", "quadrupole_coupling_size_MHz": 175, "highest_NQR_line_MHz": 28.8}, "In3": {"Vzz_1e21_V_per_m2": 10.3, "asymmetry": 0.74, "Vzz_axis": "at 86° to its shortest bond (to Ru)", "isotope": "115In", "quadrupole_coupling_size_MHz": 191, "highest_NQR_line_MHz": 30.5}}}, "structure": {"cell": {"a": 8.594, "b": 4.305, "c": 7.308}, "sites": [["Y", "2e", 0.25, 0, 0.3988], ["Ru", "2e", 0.25, 0, 0.7975], ["In", "2a", 0, 0, 0], ["In", "2f", 0.25, 0.5, 0.0629], ["In", "4j", 0.0637, 0.5, 0.6833]], "relaxed_in": "r²SCAN", "starting_structure": "a calculated one from the Alexandria database"}, "ground_state": {"method": "r²SCAN", "program": "dft", "energy_above_hull_meV_per_atom": 32, "magnetic_order": "none"}, "notes_on_the_results": {"notes": ["By Löwdin's projections, In1's p orbital along the axis of Vzz holds 0.80 electrons, and the two across it 0.61 each on average; In2's p orbital along the axis of Vzz holds 0.63 electrons, and the two across it 0.75 each on average; In3's p orbital along the axis of Vzz holds 0.67 electrons, and the two across it 0.76 each on average. These counts move charge from anions to cations, so they compare only between sites with like neighbours, and to about 0.03 electron. In our tests an imbalance of under 0.2 electron followed the gradient poorly.", "At Y and Ru, a coarser mesh of k-points may change the gradient by up to a quarter, or by 0.04 × 10²¹ V/m² where it is small.", "Where the asymmetry is near 1, Vzz's sign and axis say little."]}, "run_times": {"this_property": ["r²SCAN single point with electric field gradients (12 atoms, 720 k-points): 14 s on 16 vCPUs (AMD EPYC).", "r²SCAN single point with electric field gradients (12 atoms, 320 k-points): 23 s on 4 vCPUs (AMD EPYC).", "r²SCAN single point (12 atoms, 320 k-points): 44 s on 4 vCPUs (AMD EPYC).", "Together these used 8.2 vCPU-minutes."]}}